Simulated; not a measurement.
{"material": "amorphous SiO₂/largely crystalline HfO₂ with an oxide layer of 75% Ga and 25% Nb", "family": "dipole layers between amorphous silica and largely crystalline hafnia", "design": {"dopant": "Nb", "codopant": "Ga", "share": 75}, "added_cations_1e14_per_cm2": {"Ga": 5.44, "Nb": 1.81}, "method": "Learned potentials made this structure. NEP89 quenched the two films, and PET-MAD relaxed them, and then, with every mass set to 25 u, melted the middle of the stack at 5000 K, held it at 3200 K for 4.5 ps, cooled it to 1400 K in 9 ps and then to 100 K, and relaxed it. r²SCAN at 500 eV (PAW, Γ point, dipole correction) then relaxed it for up to 12 steps, towards 0.12 eV/Å. Atoms tagged 0 stayed where the potentials put them, and those tagged 2 moved as one body. The undoped stacks' and crystalline oxides' values were calculated beforehand in the DFT code, with the same PAW files. A threshold shift is the vacuum step of a blank, which is the same stack with a layer of HfO₂, less this stack's.", "check_against_measurements": "This method missed its check: for six elements, differences between mean shifts were 0.32 V off, where 0.25 was allowed and predicting no change gives 0.44. That supports a large change's direction, and not its size. The other quantities are unchecked. No measured shift was compared for Ga. No measured shift was compared for Nb.", "limits": "There is no silicon channel, gate metal or fixed charge, and the layer was put at the interface by hand. The potentials have no explicit long-range electrostatics. PET-MAD's energies favour large dipoles more than r²SCAN's do, so it probably exaggerates differences between layers. The slab's free faces can set its gap. The melt's height is fixed by an assumed volume for each oxide, which the added thickness mostly repeats.", "note": "This is one small glass. Its step scatters from glass to glass by 0.6 to 1.2 V, depending on the layer, so only the mean of many is a prediction. A state's shares are as the DFT code divides it among the atoms, and another division would give other shares.", "zero_of_the_shifts": "The blank only adds HfO₂ to HfO₂, which should shift nothing, yet its vacuum step lies 0.26 ± 0.05 V from that of the stack with no layer, for an unknown cause. So the zero of these shifts is unsure by about that much, and those from the blank were mostly more negative than the measured ones.", "threshold_shift_of_all_cells_V": {"mean": 0.107, "standard_error": 0.062, "cells": 126, "mean_from_the_stack_with_no_layer": 0.369}, "r2SCAN": {"vacuum_step_hafnia_less_silica_eV": -2.554, "slab_gap_eV": 2.435, "highest_filled_state_shares": {"Si": 0.02, "O": 0.95, "Hf": 0.0, "Ga": 0.02, "Nb": 0.0}, "lowest_empty_state_shares": {"Si": 0.02, "O": 0.31, "Hf": 0.02, "Ga": 0.01, "Nb": 0.65}, "threshold_shift_V": 0.688, "largest_force_left_eV_per_angstrom": 0.052, "dopants": {"Ga": {"effective_coordination_number": 3.93, "oxygen_bond_angstrom": 1.853, "share_of_its_oxygens_on_Si": 0.48, "share_of_its_oxygens_on_Hf": 0.52}, "Nb": {"effective_coordination_number": 4.96, "oxygen_bond_angstrom": 1.939, "share_of_its_oxygens_on_Si": 0.45, "share_of_its_oxygens_on_Hf": 0.82}}, "Si_O_Si_bridges": 39, "oxygens_on_one_Si": 18, "O_O_bonds": 0}, "structure_from_the_learned_potentials": {"cell_angstrom": [10.5, 10.5, 29.0], "elements": "Si O O O O Si O Si O O O O O O O O Si O O O O Si Si O Si Si Si Si O O O O O O O O O Si O O O Si Si O O O Si O Si Si Si Si O O Si O O O O O O O Si Si O O Si Si O Si O O O O O O O Hf O O O O O O Hf Hf Hf Hf Hf Hf Hf O O Hf Hf Hf Hf Hf Hf Hf Hf Hf Hf O O O O O Hf O O O Hf O O Hf O O O O O O O O O O O O O Hf O O Hf O O O O O Hf O O O O O O Ga Ga O O Nb Ga O O O Nb O O O O Ga O Ga O Ga O O", "tags": "0000011001100101111111111000100010000001101111100111010010010100111111102211121211121211122221211111122122122111212211122212221222112222111221121111111111111111111111", "positions_angstrom": [[9.438, 1.567, 7.398], [3.667, 6.087, 7.557], [10.252, 8.343, 5.777], [7.912, 2.169, 7.55], [0.241, 3.894, 8.679], [1.156, 7.103, 11.123], [7.73, 2.324, 14.575], [0.986, 3.529, 7.305], [6.335, 0.138, 7.312], [7.157, 3.552, 11.135], [5.922, 1.526, 12.206], [3.45, 8.221, 9.08], [4.907, 9.695, 5.42], [1.416, 2.22, 10.73], [9.073, 8.654, 8.276], [3.003, 3.665, 12.289], [2.259, 4.58, 16.519], [5.225, 1.909, 15.505], [1.282, 5.853, 10.102], [5.257, 7.093, 11.993], [4.11, 9.124, 13.167], [6.084, 7.778, 10.716], [8.262, 5.919, 14.436], [0.648, 6.441, 12.551], [10.4, 5.102, 9.659], [6.342, 1.71, 7.667], [2.511, 9.424, 8.49], [1.383, 8.343, 5.981], [7.905, 1.062, 10.562], [2.467, 2.821, 7.428], [5.47, 8.047, 7.361], [5.261, 2.635, 6.851], [8.301, 5.014, 13.104], [9.355, 0.16, 6.617], [1.267, 4.969, 6.631], [10.402, 2.577, 6.542], [9.43, 6.233, 9.017], [3.481, 10.419, 5.832], [10.253, 1.352, 8.792], [1.764, 10.306, 9.577], [5.53, 6.769, 9.527], [2.72, 5.62, 6.311], [0.967, 1.593, 14.69], [9.632, 4.558, 10.951], [5.915, 1.974, 9.276], [2.569, 7.768, 11.525], [2.5, 2.166, 11.976], [7.583, 8.795, 6.032], [6.082, 9.27, 6.497], [6.629, 2.045, 10.743], [3.835, 7.646, 12.602], [9.112, 7.708, 9.608], [2.229, 6.995, 5.547], [10.293, 0.285, 11.205], [9.071, 9.065, 6.688], [2.196, 9.582, 5.262], [1.04, 5.484, 15.852], [1.453, 8.596, 7.587], [3.56, 4.339, 5.644], [7.737, 7.72, 10.512], [3.37, 10.364, 7.472], [10.429, 8.032, 10.566], [4.518, 7.212, 8.369], [3.714, 2.834, 6.331], [9.181, 2.455, 12.358], [7.121, 6.967, 14.875], [8.942, 0.911, 11.8], [8.55, 3.895, 11.916], [1.769, 1.058, 16.043], [0.704, 0.94, 10.039], [3.511, 1.036, 11.468], [3.457, 1.497, 5.401], [0.235, 9.774, 21.712], [3.739, 2.0, 21.92], [8.436, 4.905, 15.72], [5.377, 5.818, 19.194], [6.824, 0.653, 18.354], [7.238, 0.527, 23.3], [5.435, 3.452, 20.17], [7.234, 9.773, 21.713], [5.67, 9.341, 10.736], [5.553, 4.279, 13.685], [8.791, 0.591, 19.85], [5.486, 6.934, 23.731], [7.062, 4.615, 19.535], [3.737, 0.526, 23.299], [2.128, 1.625, 17.985], [7.408, 9.581, 19.526], [9.541, 5.913, 17.274], [1.986, 8.365, 22.196], [8.987, 3.118, 22.216], [8.985, 4.492, 23.685], [1.988, 1.677, 23.736], [5.379, 1.832, 17.38], [5.487, 8.364, 22.196], [0.267, 3.85, 19.418], [0.423, 9.503, 16.154], [8.496, 2.0, 18.418], [0.186, 10.327, 19.747], [3.76, 4.444, 19.532], [3.513, 9.74, 19.589], [7.236, 5.784, 23.31], [3.736, 5.784, 23.31], [5.467, 8.789, 20.02], [8.986, 6.933, 23.731], [5.485, 9.738, 23.663], [3.6, 8.116, 18.225], [1.984, 4.492, 23.685], [5.487, 3.116, 22.217], [1.797, 8.578, 19.989], [3.955, 0.438, 18.054], [0.467, 7.606, 17.326], [0.236, 5.783, 23.309], [0.158, 1.818, 18.855], [3.734, 4.524, 21.731], [0.237, 0.527, 23.299], [8.086, 6.039, 18.558], [3.862, 2.97, 18.059], [8.822, 3.431, 20.067], [0.235, 4.525, 21.729], [5.486, 4.492, 23.684], [7.237, 4.526, 21.73], [8.972, 9.171, 16.128], [0.237, 2.002, 21.92], [8.989, 9.737, 23.664], [1.985, 6.933, 23.729], [0.359, 5.741, 18.836], [3.736, 7.248, 21.914], [0.235, 7.247, 21.912], [8.987, 8.363, 22.196], [9.512, 3.873, 17.65], [2.131, 0.65, 19.923], [1.988, 3.116, 22.216], [8.987, 1.676, 23.738], [7.236, 7.247, 21.913], [7.238, 2.002, 21.922], [2.086, 3.324, 20.084], [2.976, 5.612, 17.603], [8.239, 0.358, 14.846], [5.489, 1.676, 23.738], [1.987, 9.739, 23.664], [1.498, 3.525, 17.499], [9.122, 8.665, 19.979], [3.732, 9.772, 21.711], [9.685, 6.762, 14.688], [5.989, 2.582, 13.957], [7.198, 8.425, 15.97], [1.017, 10.091, 17.933], [0.186, 2.98, 14.902], [1.905, 7.059, 18.637], [5.324, 7.494, 18.549], [3.19, 6.462, 13.664], [1.845, 1.591, 13.369], [1.482, 8.389, 14.822], [1.092, 6.698, 14.322], [2.517, 6.053, 20.022], [6.873, 3.245, 18.022], [8.326, 10.466, 12.93], [3.133, 4.067, 15.32], [3.798, 4.561, 13.655], [6.574, 9.953, 15.293], [4.774, 10.376, 11.972], [8.92, 1.452, 16.596], [9.066, 3.146, 15.685], [10.401, 0.318, 14.637], [6.755, 8.322, 17.792]]}, "structure_after_r2SCAN": {"cell_angstrom": [10.5, 10.5, 29.0], "elements": "Si O O O O Si O Si O O O O O O O O Si O O O O Si Si O Si Si Si Si O O O O O O O O O Si O O O Si Si O O O Si O Si Si Si Si O O Si O O O O O O O Si Si O O Si Si O Si O O O O O O O Hf O O O O O O Hf Hf Hf Hf Hf Hf Hf O O Hf Hf Hf Hf Hf Hf Hf Hf Hf Hf O O O O O Hf O O O Hf O O Hf O O O O O O O O O O O O O Hf O O Hf O O O O O Hf O O O O O O Ga Ga O O Nb Ga O O O Nb O O O O Ga O Ga O Ga O O", "tags": "0000011001100101111111111000100010000001101111100111010010010100111111102211121211121211122221211111122122122111212211122212221222112222111221121111111111111111111111", "positions_angstrom": [[9.438, 1.567, 7.398], [3.667, 6.087, 7.557], [10.252, 8.343, 5.777], [7.912, 2.169, 7.55], [0.241, 3.894, 8.679], [1.156, 7.062, 11.118], [7.806, 2.05, 14.595], [0.986, 3.529, 7.305], [6.335, 0.138, 7.312], [7.162, 3.451, 11.084], [5.947, 1.408, 12.18], [3.45, 8.221, 9.08], [4.907, 9.695, 5.42], [1.424, 2.156, 10.738], [9.073, 8.654, 8.276], [3.082, 3.521, 12.25], [2.367, 4.238, 16.42], [5.274, 1.64, 15.408], [1.28, 5.818, 10.103], [5.3, 6.984, 11.987], [4.121, 8.998, 13.163], [6.109, 7.695, 10.705], [8.33, 5.664, 14.433], [0.634, 6.37, 12.542], [10.391, 5.093, 9.646], [6.342, 1.71, 7.667], [2.511, 9.424, 8.49], [1.383, 8.343, 5.981], [7.878, 0.956, 10.493], [2.467, 2.821, 7.428], [5.47, 8.047, 7.361], [5.261, 2.635, 6.851], [8.354, 4.845, 13.066], [9.355, 0.16, 6.617], [1.267, 4.969, 6.631], [10.402, 2.577, 6.542], [9.43, 6.233, 9.017], [3.481, 10.419, 5.832], [10.253, 1.352, 8.792], [1.758, 10.276, 9.584], [5.527, 6.723, 9.514], [2.72, 5.62, 6.311], [1.052, 1.304, 14.586], [9.63, 4.487, 10.913], [5.882, 1.926, 9.264], [2.592, 7.658, 11.534], [2.563, 2.035, 11.914], [7.583, 8.795, 6.032], [6.082, 9.27, 6.497], [6.614, 1.95, 10.71], [3.87, 7.518, 12.583], [9.121, 7.705, 9.601], [2.229, 6.995, 5.547], [10.286, 0.201, 11.157], [9.071, 9.065, 6.688], [2.196, 9.582, 5.262], [1.144, 5.155, 15.799], [1.453, 8.596, 7.587], [3.56, 4.339, 5.644], [7.754, 7.671, 10.508], [3.37, 10.364, 7.472], [10.437, 8.003, 10.58], [4.518, 7.212, 8.369], [3.714, 2.834, 6.331], [9.159, 2.324, 12.297], [7.198, 6.723, 14.836], [8.914, 0.79, 11.725], [8.564, 3.774, 11.847], [1.821, 0.738, 15.953], [0.696, 0.903, 10.022], [3.571, 0.93, 11.347], [3.457, 1.497, 5.401], [0.372, 9.376, 21.598], [3.877, 1.602, 21.806], [8.478, 4.599, 15.674], [5.511, 5.431, 19.089], [6.966, 0.273, 18.264], [7.376, 0.13, 23.186], [5.569, 3.066, 20.061], [7.371, 9.376, 21.599], [5.677, 9.246, 10.729], [5.688, 4.094, 13.694], [8.944, 0.19, 19.744], [5.623, 6.537, 23.617], [7.204, 4.227, 19.406], [3.875, 0.128, 23.185], [2.278, 1.264, 17.902], [7.553, 9.192, 19.424], [9.672, 5.608, 17.146], [2.124, 7.967, 22.082], [9.124, 2.72, 22.102], [9.122, 4.094, 23.571], [2.125, 1.28, 23.622], [5.52, 1.442, 17.261], [5.624, 7.967, 22.082], [0.404, 3.482, 19.284], [0.53, 9.248, 16.064], [8.636, 1.606, 18.324], [0.349, 9.954, 19.645], [3.893, 4.065, 19.416], [3.651, 9.355, 19.466], [7.373, 5.386, 23.196], [3.873, 5.387, 23.196], [5.6, 8.396, 19.925], [9.123, 6.536, 23.617], [5.622, 9.341, 23.549], [3.74, 7.723, 18.13], [2.122, 4.094, 23.571], [5.625, 2.718, 22.103], [1.936, 8.194, 19.886], [4.087, 0.061, 17.944], [0.591, 7.293, 17.254], [0.373, 5.386, 23.195], [0.304, 1.444, 18.765], [3.872, 4.126, 21.617], [0.375, 0.13, 23.185], [8.214, 5.659, 18.451], [4.013, 2.589, 17.959], [8.962, 3.046, 19.951], [0.373, 4.128, 21.615], [5.623, 4.095, 23.57], [7.374, 4.128, 21.616], [9.086, 8.891, 16.05], [0.374, 1.605, 21.806], [9.127, 9.339, 23.55], [2.122, 6.536, 23.615], [0.483, 5.377, 18.705], [3.874, 6.85, 21.8], [0.373, 6.85, 21.798], [9.124, 7.965, 22.082], [9.644, 3.519, 17.531], [2.28, 0.27, 19.848], [2.126, 2.719, 22.102], [9.125, 1.279, 23.624], [7.373, 6.849, 21.799], [7.376, 1.604, 21.808], [2.221, 2.933, 19.964], [3.111, 5.248, 17.512], [8.344, 0.096, 14.762], [5.627, 1.279, 23.624], [2.125, 9.341, 23.55], [1.643, 3.166, 17.407], [9.252, 8.262, 19.881], [3.869, 9.375, 21.597], [9.774, 6.453, 14.782], [6.084, 2.373, 13.924], [7.307, 8.174, 15.916], [1.219, 9.726, 17.848], [0.269, 2.686, 14.809], [2.029, 6.674, 18.533], [5.462, 7.109, 18.449], [3.253, 6.272, 13.612], [1.974, 1.374, 13.301], [1.584, 8.115, 14.772], [1.198, 6.429, 14.286], [2.618, 5.658, 19.932], [7.013, 2.852, 17.91], [8.316, 10.307, 12.836], [3.251, 3.783, 15.211], [3.935, 4.376, 13.591], [6.679, 9.726, 15.292], [4.766, 10.252, 11.949], [9.114, 1.094, 16.512], [9.182, 2.857, 15.657], [10.507, 0.011, 14.491], [6.886, 7.972, 17.72]]}, "run_times": ["melt and quench of 2 cells with the learned potential PET-MAD, 64 runs (166 atoms): 2,062 to 4,913 s each on 4 vCPUs (AMD EPYC, Intel Xeon).", "r²SCAN relaxation, 128 runs (166 atoms): 105 to 1,262 s each on 16 vCPUs (AMD EPYC, Intel Xeon).", "HSE06 single point, 4 runs (166 atoms): 441 to 734 s each on 16 vCPUs (AMD EPYC)."]}